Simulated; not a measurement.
{"formula": "SnWO4", "space_group": "P2_1/c", "property": "relaxed structure and formation energy", "method": {"name": "r²SCAN", "program": "our DFT code", "known_error": "On oxides and halides in our tests, it missed measured formation enthalpies by 0.07 eV per atom and volumes by 1% on average. Its competing phases and elements may have used any of our builds. Put on one zero, their energies agreed within 0.13 meV per atom in nine of ten, but about one magnetic run in fifty ended in another state."}, "notes": ["A learned potential took the relaxation's first steps, and DFT finished it. No distortion of lower symmetry was looked for, except any that an order of spins or orbitals brings, so the crystal may be unstable against one.", "The values with spin–orbit coupling rest on a further run, with no atom moved. All the others leave it out. In our tests on six compounds, our DFT code and VASP differed by 0.01 eV per atom on average in the coupling's effect on the formation energy.", "The hull is built from a list of measured and predicted phases of these elements, in the same method. Most of those were relaxed by a learned potential and then loosely by DFT, which in a few left the potential's cell as it was.", "In our tests the cohesive energies of 22 transition metals missed by 0.4 eV per atom on average, and a compound carries its elements' errors in proportion.", "A label such as O1 counts that element's sites, in the structure's order.", "The formation energy is relative to grey Sn, bcc W and O₂ molecules.", "The gap in r²SCAN is typically 20 to 30% too narrow, by our tests."], "values": {"formation_energy_eV_per_atom": -1.999, "energy_above_hull_meV_per_atom": 26, "cohesive_energy_eV_per_atom": 5.76, "band_gap_eV": 2.46, "gap_is_direct": true, "least_direct_gap_eV": 2.46, "density_g_per_cm3": 6.94, "volume_Å3_per_atom": 14.62, "magnetic_order": "none", "formation_energy_with_spin_orbit_eV_per_atom": -1.984, "band_gap_with_spin_orbit_eV": 2.42, "least_direct_gap_with_spin_orbit_eV": 2.43, "dimensions_of_bonding": 3, "is_polar": false, "nearest_neighbours_Å": {"W–O": 1.78, "Sn–O": 2.15}, "neighbours": {"Sn": "6 O (3 at 2.15 to 2.28 and 3 at 2.68 to 2.93 Å) [1 more O at 3.14 Å]", "W": "6 O at 1.78 to 2.16 Å [WO₆ octahedron, uneven bonds, angles 73 to 104°]", "O1": "1 W at 1.78 Å and 1 Sn at 2.26 Å (W–O–Sn 150°)", "O2": "2 W at 1.85 and 2.16 Å (105° apart) and 2 Sn at 2.78 and 2.93 Å", "O3": "2 W at 1.95 and 2.16 Å and 1 Sn at 2.15 Å", "O4": "1 W at 1.81 Å and 2 Sn at 2.28 and 2.68 Å"}, "shortest_distances_of_other_pairs_Å": {"W–W": 3.19, "Sn–W": 3.5}, "lowest_mixture_of_other_formulas": [{"formula": "W17O47", "space_group": "P2/m", "share_of_atoms": 0.627, "formation_energy_eV_per_atom": -2.307, "structure_is_from": "the Materials Project"}, {"formula": "SnO2", "space_group": "P4_2/mnm", "share_of_atoms": 0.309, "formation_energy_eV_per_atom": -1.869, "structure_is_from": "the Materials Project"}, {"formula": "Sn", "share_of_atoms": 0.064}], "energy_above_that_mixture_meV_per_atom": 26}, "measured": ["Measured on SnWO4 (β (cubic), P213): band gap 2.7 eV (direct, approximate).", "Measured on SnWO4 (β, P213): band gap 2.7 eV (approximate).", "Measured on SnWO4 (β, cubic, P213): band gap 2.6 eV.", "Measured on SnWO4 (phase not stated): formation enthalpy -1163 kJ/mol (298 K).", "Measured on SnWO4 (phase not stated): formation enthalpy -1163 kJ/mol, or -2.009 eV/atom (298 K).", "Measured on SnWO4 (β, P213): optical gap 2.91 eV (powder, microcubes).", "Measured on SnWO4 (Pnna): volume 13.65 Å³/atom (diffraction)."], "structure": {"cell": {"a": 5.467, "b": 4.932, "c": 13.456, "beta": 104.78}, "sites": [["Sn", "4e", 0.1793, 0.2396, 0.1568], ["W", "4e", 0.3775, 0.2427, 0.9253], ["O", "4e", 0.0769, 0.1072, 0.371], ["O", "4e", 0.2753, 0.5471, 0.4927], ["O", "4e", 0.4032, 0.0558, 0.5701], ["O", "4e", 0.4225, 0.0958, 0.8082]], "relaxed_in": "r²SCAN", "before_relaxation": {"source": "a guess, made by putting other elements into another crystal's structure, and relaxing or resizing it with learned potentials", "space_group": "P2_1/c", "cell": {"a": 5.541, "b": 4.974, "c": 13.516, "beta": 107.71}, "sites": [["Sn", "4e", 0.1781, 0.2439, 0.1508], ["W", "4e", 0.3788, 0.2424, 0.9244], ["O", "4e", 0.0737, 0.1099, 0.3682], ["O", "4e", 0.2775, 0.5468, 0.4903], ["O", "4e", 0.4042, 0.0523, 0.5686], ["O", "4e", 0.4137, 0.0957, 0.8077]]}}, "notes_on_the_results": {"notes": ["Through its 6 O, Sn shares edges with 1 Sn and 2 W, and corners with 2 Sn (Sn–O–Sn 130°) and 5 W. Through its 6 O, W shares edges with 2 Sn and 2 W, and corners with 5 Sn.", "Another structure of this formula, a measured one (COD 9007595) in space group Pnna, lies 24 meV per atom below the crystal. That structure has a formation energy of −2.023 eV per atom and 13.8 Å³ per atom, and is listed with 24 atoms in its primitive cell. On its own mesh of k-points, that structure's gap is 1.6 eV in r²SCAN.", "The relaxed crystal is itself among the listed phases, one built by analogy with a form of PbWO₄.", "No moments survive from a start with parallel spins.", "The band gap is direct, at a point near k = (0.5, 0.11, 0). The valence bands are as high at a point near k = (0.5, 0.2, 0), to within 0.01 eV. The conduction bands are as low at a point near k = (0.19, 0, −0.22), to within 0.01 eV. Here k is in the reciprocal axes of the conventional cell."]}, "run_times": {"relaxation_and_ground_state": ["The learned potential PET-MAD, first guess at the structure, which DFT may not use (24 atoms): 15 s on 4 vCPUs (AMD EPYC).", "Our DFT code, r²SCAN single point, 2 runs (24 atoms): 11 s (32 k-points, spin-polarised) and 15 s (120 k-points) on 16 vCPUs (AMD EPYC).", "Our DFT code, r²SCAN single point (24 atoms, 18 k-points): 10 s on 4 vCPUs (AMD EPYC).", "Our DFT code, r²SCAN relaxation (24 atoms, 32 k-points, 7 steps): 11 s on 16 vCPUs (AMD EPYC).", "Our DFT code, r²SCAN single point with band energies, 2 runs (24 atoms, 32 k-points): 9 s (bands at 24 k-points) and 11 s (bands at 71 k-points) on 16 vCPUs (AMD EPYC).", "Our DFT code, r²SCAN+SOC single point with band energies (24 atoms, 18 k-points, bands at 15 k-points): 20 s on 16 vCPUs (AMD EPYC).", "Together these used 22 vCPU-minutes."]}}